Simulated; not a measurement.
{"formula": "TlSrIn2Br5", "space_group": "Cmc2_1", "property": "relaxed structure and formation energy", "method": {"name": "r²SCAN+rVV10", "program": "our DFT code"}, "notes": ["A learned potential took the relaxation's first steps, and DFT finished it. No distortion of lower symmetry was looked for, except any that an order of spins or orbitals brings, so the crystal may be unstable against one.", "The values with spin–orbit coupling rest on a further run, with no atom moved. All the others leave it out. In our tests on six compounds, our DFT code and VASP differed by 0.01 eV per atom on average in the coupling's effect on the formation energy.", "The hull is built from a list of measured and predicted phases of these elements, in the same method. Most of those were relaxed by a learned potential and then loosely by DFT, which in a few left the potential's cell as it was.", "Without spin–orbit coupling, which lowers free atoms of Tl, Pb, Bi and Po, the cohesive energy is too high.", "A label such as In1 counts that element's sites, in the structure's order.", "Our list of phases has no other structure of this formula, so none was compared.", "Without spin–orbit coupling, the gap in r²SCAN+rVV10 of a halide of Tl or Pb is typically about 10% too narrow.", "With spin–orbit coupling a gap in r²SCAN+rVV10 is usually too narrow, so it needn't be nearer the real one than the gap without."], "caution": "Some of these results are doubtful; see the notes after them.", "structure": {"cell": {"a": 4.401, "b": 19.533, "c": 15.616}, "sites": [["Tl", "4a", 0, 0.0504, 0], ["Sr", "4a", 0, 0.2591, 0.4103], ["In", "4a", 0, 0.3653, 0.1697], ["In", "4a", 0, 0.4237, 0.7797], ["Br", "4a", 0, 0.0238, 0.6843], ["Br", "4a", 0, 0.105, 0.4249], ["Br", "4a", 0, 0.214, 0.0393], ["Br", "4a", 0, 0.2511, 0.7751], ["Br", "4a", 0, 0.4114, 0.3638]], "relaxed_in": "r²SCAN+rVV10", "before_relaxation": {"source": "a calculated one from the Alexandria database", "space_group": "Cmc2_1", "cell": {"a": 4.562, "b": 19.327, "c": 16.99}, "sites": [["Tl", "4a", 0, 0.0604, 0], ["Sr", "4a", 0, 0.2434, 0.4035], ["In", "4a", 0, 0.354, 0.184], ["In", "4a", 0, 0.4414, 0.7779], ["Br", "4a", 0, 0.0352, 0.6683], ["Br", "4a", 0, 0.0863, 0.4062], ["Br", "4a", 0, 0.2359, 0.022], ["Br", "4a", 0, 0.267, 0.7803], ["Br", "4a", 0, 0.4012, 0.3729]]}}, "values": {"formation_energy_eV_per_atom": -1.261, "energy_above_hull_meV_per_atom": 96, "cohesive_energy_eV_per_atom": 3.15, "band_gap_eV": 2.26, "gap_is_direct": false, "least_direct_gap_eV": 2.59, "density_g_per_cm3": 4.56, "volume_Å3_per_atom": 37.28, "magnetic_order": "none", "formation_energy_with_spin_orbit_eV_per_atom": -1.238, "band_gap_with_spin_orbit_eV": 2.14, "least_direct_gap_with_spin_orbit_eV": 2.46, "dimensions_of_bonding": 3, "is_polar": true, "nearest_neighbours_Å": {"Sr–Br": 3.02, "In–Br": 3.1, "Tl–Br": 3.15}, "neighbours": {"Tl": "5 Br (2 at 3.15, 1 at 3.22 and 2 at 3.25 Å) [distorted TlBr₅ trigonal bipyramid]", "Sr": "6 Br (1 at 3.02, 2 at 3.03 and 3 at 3.06 Å) [SrBr₆ octahedron, angles 84 to 97°]", "In1": "6 Br (3 at 3.10 to 3.16 and 3 at 3.57 to 3.59 Å)", "In2": "6 Br at 3.21 to 3.48 Å", "Br1": "4 In (2 at 3.10 and 2 at 3.30 Å) and 1 Tl at 3.22 Å", "Br2": "1 Sr at 3.02 Å, 2 In at 3.21 Å and 1 Tl at 3.25 Å", "Br3": "2 Sr at 3.03 Å, 1 Tl at 3.25 Å and 1 In at 3.59 Å", "Br4": "2 Sr at 3.06 Å (92° apart) and 3 In (1 at 3.37 and 2 at 3.57 Å)", "Br5": "1 Sr at 3.06 Å, 2 Tl at 3.15 Å and 2 In at 3.16 and 3.48 Å"}, "lowest_mixture_of_other_formulas": [{"formula": "InBr", "space_group": "Cmcm", "share_of_atoms": 0.444, "formation_energy_eV_per_atom": -0.741, "structure_is_from": "the Materials Project"}, {"formula": "TlSr2Br5", "space_group": "P2_1/c", "share_of_atoms": 0.444, "formation_energy_eV_per_atom": -2.073, "structure_is_from": "the Materials Project"}, {"formula": "TlBr", "space_group": "Pm-3m", "share_of_atoms": 0.111, "formation_energy_eV_per_atom": -0.954, "structure_is_from": "the Materials Project"}], "energy_above_that_mixture_meV_per_atom": 96}, "notes_on_the_results": {"notes": ["The crystal's relaxation moved far from the starting structure.", "Through its 5 Br, Tl shares edges with 2 Sr and 2 In, and corners with 2 Tl (Tl–Br–Tl 89°), 1 Sr and 7 In. Through its 6 Br, Sr shares a face with 1 In, edges with 2 Tl, 2 Sr and 2 In, and corners with 1 Tl and 5 In. Through its 6 Br, In1 shares faces with 1 Sr and 1 In, edges with 2 In, and corners with 5 Tl, 4 Sr and 4 In (In–Br–In 130 to 157°). Through its 6 Br, In2 shares a face with 1 In, edges with 2 Tl, 2 Sr and 2 In, and corners with 2 Tl, 1 Sr and 4 In (In–Br–In 130 to 157°).", "The formation energy is relative to hcp Tl, fcc Sr (ferromagnetic in r²SCAN+rVV10, unlike the real metal; the moments lower that metal by about 8 meV per Sr atom), fcc In and solid Br₂.", "No moments survive from a start with parallel spins.", "The band gap is indirect, from Γ to the zone-boundary point k = (0.5, 0.5, 0). The least direct gap lies at the zone-boundary point k = (0.5, 0.5, 0). Here k is in the reciprocal axes of the conventional cell."], "on_the_method": {"known_error": "On compounds with a large volume per atom in our tests, it missed measured formation enthalpies by 0.06 eV per atom and volumes by 1.7% on average. Its competing phases and elements may have used any of our builds. Put on one zero, their energies agreed within 0.13 meV per atom in nine of ten, but about one magnetic run in fifty ended in another state."}}, "run_times": {"relaxation_and_ground_state": ["The learned potential PET-MAD, first guess at the structure, which DFT may not use (18 atoms): 13 s on 4 vCPUs (AMD EPYC).", "Our DFT code, r²SCAN+rVV10 single point (18 atoms, 20 k-points, spin-polarised): 16 s on 16 vCPUs (Intel Xeon).", "Our DFT code, r²SCAN+rVV10 single point (18 atoms, 10 k-points): 14 s on 4 vCPUs (Intel Xeon).", "Our DFT code, r²SCAN+rVV10 relaxation, 3 runs (18 atoms): from 15 s (80 k-points, 2 steps) to 49 s (20 k-points, 12 steps) on 16 vCPUs (Intel Xeon), summing to 80 s.", "Our DFT code, r²SCAN+rVV10 single point with band energies, 2 runs (18 atoms, 20 k-points): 18 s (bands at 29 k-points) and 19 s (bands at 17 k-points) on 16 vCPUs (Intel Xeon).", "Our DFT code, r²SCAN+rVV10+SOC single point with band energies, 2 runs (18 atoms, 10 k-points): 29 s (bands at 11 k-points) and 32 s (with a search for the band edges over many further k-points) on 16 vCPUs (Intel Xeon).", "Together these used 54 vCPU-minutes."]}}